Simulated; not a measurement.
{"formula": "HoAsO4", "space_group": "I4_1/amd", "property": "relaxed structure and formation energy", "method": {"name": "r²SCAN", "program": "our DFT code", "known_error": "On compounds of trivalent lanthanides with 4f in the core in our tests, it missed measured volumes by 1.5% and five formation enthalpies by 0.1 eV per atom on average. Its competing phases and elements may have used one too. Put on one zero, their energies agreed within 0.13 meV per atom in nine of ten, but about one magnetic run in fifty ended in another state."}, "notes": ["A learned potential took the relaxation's first steps, and DFT finished it. No distortion of lower symmetry was looked for, except any that an order of spins or orbitals brings, so the crystal may be unstable against one.", "The hull is built from a list of measured and predicted phases of these elements, in the same method. Most of those were relaxed by a learned potential and then loosely by DFT, which in a few left the potential's cell as it was.", "Ho is calculated as trivalent, with its 4f electrons held in the core, so their moment and levels are left out. Its PAW file is pslibrary's, regenerated with an added f projector that was set by agreement with VASP.", "Holding 4f in the core leaves false steps in formation energy from one lanthanide to the next. In our tests against measurement, and relative to La₂O₃, the sesquioxides in plain r²SCAN are bound too weakly by 0.4 eV for each Pr, 0.25 for Nd and 0.1 for Sm, and too strongly by up to 0.1 for Tb to Er and 0.2 for Tm. Gd's and Lu's, with 4f in the valence, are 0.15 and 0.2 too weak on that scale. The steps are smaller in alloys. The energy above the hull mostly cancels these steps. A frozen 4f shell overstates the lanthanides' contraction. In our r²SCAN tests against measured cells, insulators' volumes were typically 2% too large with Pr or Nd and 1 to 2% too small with Dy to Tm, against 0.5% too large with Y, La or Lu.", "The gap in r²SCAN is usually too narrow, but the 4f levels that are left out, above all Pr's and Tb's, can really lie inside a wide gap, and make the real one narrower still."], "structure": {"origin_choice": 2, "cell": {"a": 7.027, "c": 6.264}, "sites": [["Ho", "4a", 0, 0.75, 0.125], ["As", "4b", 0, 0.25, 0.375], ["O", "16h", 0, 0.068, 0.1995]], "relaxed_in": "r²SCAN", "before_relaxation": {"source": "a calculated one from the Materials Project", "space_group": "I4_1/amd", "origin_choice": 2, "cell": {"a": 7.028, "c": 6.287}, "sites": [["Ho", "4a", 0, 0.75, 0.125], ["As", "4b", 0, 0.25, 0.375], ["O", "16h", 0, 0.0676, 0.1988]]}}, "values": {"formation_energy_eV_per_atom": -2.651, "energy_above_hull_meV_per_atom": 0, "band_gap_eV": 4.82, "gap_is_direct": true, "least_direct_gap_eV": 4.82, "density_g_per_cm3": 6.53, "volume_Å3_per_atom": 12.89, "magnetic_order_without_4f_moments": "none", "dimensions_of_bonding": 3, "is_polar": false, "nearest_neighbours_Å": {"As–O": 1.69, "Ho–O": 2.28}, "neighbours": {"Ho": "8 O (4 at 2.28 and 4 at 2.40 Å)", "As": "4 O at 1.69 Å [AsO₄ tetrahedron, angles 99 to 115°]", "O": "1 As at 1.69 Å and 2 Ho at 2.28 and 2.40 Å"}, "shortest_distances_of_other_pairs_Å": {"Ho–Ho": 3.85}, "lowest_mixture_of_other_formulas": [{"formula": "As2O5", "space_group": "P2_12_12_1", "share_of_atoms": 0.583, "formation_energy_eV_per_atom": -1.209, "structure_is_from": "the Materials Project"}, {"formula": "Ho2O3", "space_group": "Ia-3", "share_of_atoms": 0.417, "formation_energy_eV_per_atom": -3.946, "structure_is_from": "the Materials Project"}], "energy_above_that_mixture_meV_per_atom": -302}, "measured": ["The measured highest Raman-active phonon that isn't an LO mode is 895 cm⁻¹, the highest Raman-active mode, at room temperature, by Raman scattering, on a single crystal (Barros de Oliveira, thesis, 2012)."], "notes_on_the_results": {"notes": ["Through its 8 O, Ho shares edges with 4 Ho and 2 As, and corners with 4 As. Through its 4 O, As shares edges with 2 Ho, and corners with 4 Ho.", "The formation energy is relative to hcp Ho (taken without spin, though weak 5d moments would lower that metal by about 20 meV per atom in r²SCAN with 4f frozen), black As (not its usual form) and O₂ molecules.", "Only estimates put some other structures of this formula higher, so one may still be lower. They rest partly on a stored DFT result in our DFT code's r²SCAN+rVV10, shifted by a fit to the scale of our DFT code's r²SCAN, and partly on a structure that a learned potential relaxed, and DFT didn't. The nearest are in space groups I4_1/a and P2_1/c, and are estimated to lie about 5 and 60 meV per atom higher.", "The relaxed crystal is itself among the listed phases, one from the Materials Project, and the Materials Project or the COD lists a sample in its space group.", "No moments survive from a start with parallel spins.", "The band gap is direct, at Γ."]}, "run_times": {"relaxation_and_ground_state": ["Our DFT code, r²SCAN single point, 2 runs (12 atoms): 7 s (4×4×4 k-mesh, spin-polarised) and 7 s (256 k-points) on 4 vCPUs (AMD EPYC).", "Our DFT code, r²SCAN relaxation (12 atoms, 4×4×4 k-mesh, 7 steps): 9 s on 4 vCPUs (AMD EPYC).", "Our DFT code, r²SCAN single point with band energies, 3 runs (12 atoms, 4×4×4 k-mesh): from 6 s (bands at 9 k-points) to 9 s (bands at 60 k-points) on 4 vCPUs (AMD EPYC), summing to 22 s.", "Together these used 3.0 vCPU-minutes."]}}